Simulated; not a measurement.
{"formula": "VRu", "space_group": "Pm-3m", "property": "magnetic ordering temperature, exchange couplings and magnons", "method": {"name": "r²SCAN linear response, with a classical Monte Carlo", "program": "The DFT code and UppASD 6.0.2"}, "notes": ["The spins are turned slightly, with all the electrons free to relax, and the energy is mapped on E = −Σ J e·e over pairs of unit vectors, so a positive J favours parallel spins.", "The Curie–Weiss temperature is much rougher than an ordering temperature, and can have the wrong sign where couplings compete.", "A coupling's neighbours are the number of such pairs that an atom of its first site has, on average.", "The remaining notes are on the crystal's structure and ground state.", "A real form can lie above another if it is made at high pressure or temperature. DFT can also misrank two forms, as r²SCAN puts rutile above anatase, and hcp Co above bcc.", "r²SCAN can give a metal moments that are too large, or that the real one lacks, and can choose the wrong order."], "caution": "Some of these results are doubtful; see the notes after them.", "values": {"curie_temperature_K": 456, "mean_field_temperature_K": 519, "curie_weiss_temperature_K": 519, "model_keeps_the_order": true, "magnon_bandwidth_meV": 715, "spin_wave_stiffness_meV_Å2": 1550, "exchange_stiffness_pJ_per_m": 18, "mean_spins_with_what_they_induce_μB": {"V": 0.8}, "chief_couplings": [{"pair": "V–V", "distance_Å": 3.0, "neighbours": 6, "J_meV": 15.9}, {"pair": "V–V", "distance_Å": 4.24, "neighbours": 12, "J_meV": -2.4}, {"pair": "V–V", "distance_Å": 5.19, "neighbours": 8, "J_meV": 4.8}, {"pair": "V–V", "distance_Å": 5.99, "neighbours": 6, "J_meV": -1.5}, {"pair": "V–V", "distance_Å": 7.34, "neighbours": 24, "J_meV": 0.8}, {"pair": "V–V", "distance_Å": 8.48, "neighbours": 12, "J_meV": 0.7}, {"pair": "V–V", "distance_Å": 10.38, "neighbours": 8, "J_meV": 1.0}]}, "structure": {"cell": {"a": 2.996}, "sites": [["V", "1a", 0, 0, 0], ["Ru", "1b", 0.5, 0.5, 0.5]], "relaxed_in": "r²SCAN", "starting_structure": "a measured one from the Crystallography Open Database"}, "ground_state": {"method": "r²SCAN", "program": "dft", "energy_above_hull_meV_per_atom": 17, "magnetic_order": "ferromagnetic"}, "notes_on_the_results": {"notes": ["In this calculation it is a metal. The moment on Ru (0.14 μB) counts as induced, and not as a spin. Induced moments are by Hirshfeld's partitioning.", "All of one atom's couplings add up to: V +134 meV. The model fades them out between 12 and 24 Å, and each sum is of the faded ones, though the chief couplings are given whole.", "In the model this order is stable against every small turn, so no spiral, canting or other order lies lower.", "Moments this small change their size as they turn, which the model leaves out, so the temperatures may be wrong by a factor of two or more. Couplings that oppose this order cancel 32% of those that favour it. The Monte Carlo's figure is sensitive to errors in that share.", "The magnons are from linear spin-wave theory without anisotropy. The higher magnons would be broadened by the electrons' spin flips. The model holds these small moments at a fixed size, so its magnons may be far off.", "The response is on a k-mesh of 7,776 points, with a smearing of 0.1 eV.", "A metal's distant couplings converge slowly. In our test on 142 metals of up to 16 atoms, by the force theorem, a k-mesh 1.5 times as fine, with the couplings faded out by 36 Å, changed the mean-field temperature by a median 1%. It changed those stiffnesses and magnon speeds that we would give as values by a median 3%, and one in ten by over 14%, and it reversed the order's stability against small turns in 9 of the metals.", "The remaining notes are on the crystal's structure and ground state.", "The crystal's relaxation began in space group P4/mmm with 2 atoms in the primitive cell, and ended within 0.03 Å of the higher symmetry of space group Pm-3m.", "Another structure of this formula, one from OQMD in space group Pmma, lies 6 meV per atom below the crystal."]}, "run_times": {"this_property": ["r²SCAN single point (2 atoms, 588 k-points, spin-polarised, light settings): 2 s on 4 vCPUs (AMD EPYC).", "r²SCAN single point with exchange couplings (2 atoms, 7,776 k-points, spin-polarised): 7.8 min on 4 vCPUs (Intel Xeon).", "UppASD, classical Heisenberg Monte Carlo temperature scan with the model's ground state and spin waves (1 spin and 1,054 couplings per cell, supercells of some thousands of spins): 7.6 min on 4 vCPUs (AMD EPYC).", "Together these used 61 vCPU-minutes."]}}